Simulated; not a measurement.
{"formula": "Zr2Pd3Au4", "space_group": "C2/m", "property": "electric field gradients and quadrupole couplings", "method": {"name": "r²SCAN", "program": "our DFT code", "known_error": "These runs use's own PAW data, which differ from the ground state's."}, "notes": ["The gradients are for atoms at rest. Vzz is the tensor's principal value of largest size. A coupling is the size of eQVzz/h, for the isotope's tabulated quadrupole moment Q (Stone, IAEA, INDC(NDS)-0833, 2021). A site's number counts its element's sites in the structure's order.", "Spin–orbit coupling is left out, which can move the gradients at and beside Au. In our tests it moved some heavy elements' by next to nothing, and Bi's in Bi₂Se₃ by over half."], "caution": "Some of these results are doubtful; see the notes after them.", "structure": {"cell": {"a": 9.379, "b": 4.015, "c": 8.781, "beta": 111.01}, "sites": [["Zr", "4i", 0.329, 0, 0.7686], ["Pd", "2a", 0, 0, 0], ["Pd", "4i", 0.3289, 0, 0.439], ["Au", "4i", 0.0044, 0, 0.3354], ["Au", "4i", 0.3354, 0, 0.1098]], "relaxed_in": "r²SCAN", "starting_structure": "a calculated one from the Alexandria database"}, "values": {"sites": {"Zr": {"Vzz_1e21_V_per_m2": -1.52, "asymmetry": 0.37, "isotope": "91Zr", "quadrupole_coupling_size_MHz": 6.46, "highest_NQR_line_MHz": 1.89}, "Pd1": {"Vzz_1e21_V_per_m2": -9.87, "asymmetry": 0.55, "isotope": "105Pd", "quadrupole_coupling_size_MHz": 158, "highest_NQR_line_MHz": 44.9}, "Pd2": {"Vzz_1e21_V_per_m2": -5.0, "asymmetry": 0.04, "isotope": "105Pd", "quadrupole_coupling_size_MHz": 79.8, "highest_NQR_line_MHz": 23.9}, "Au1": {"Vzz_1e21_V_per_m2": -4.2, "asymmetry": 0.21, "Vzz_axis": "at 27° to its shortest bond (to Pd)", "isotope": "197Au", "quadrupole_coupling_size_MHz": 55.5, "highest_NQR_line_MHz": 28.0}, "Au2": {"Vzz_1e21_V_per_m2": -6.66, "asymmetry": 0.27, "Vzz_axis": "at 70° to its shortest bond (to Au)", "isotope": "197Au", "quadrupole_coupling_size_MHz": 88.1, "highest_NQR_line_MHz": 44.6}}}, "ground_state": {"method": "r²SCAN", "program": "our DFT code", "energy_above_hull_meV_per_atom": 10, "magnetic_order": "none"}, "notes_on_the_results": {"notes": ["By Löwdin's projections in our DFT code, Au1's d orbitals hold 9.63 electrons, and dxy + dx²−y² − (dxz + dyz)/2 − dz² is 0.00, with z along the axis of Vzz; Au2's d orbitals hold 9.60 electrons, and dxy + dx²−y² − (dxz + dyz)/2 − dz² is 0.00, with z along the axis of Vzz. These counts move charge from anions to cations, so they compare only between sites with like neighbours, and to about 0.03 electron. A positive imbalance makes Vzz more positive, but uneven p orbitals, which aren't counted, often outweigh it.", "The gradient at Pd1 and Pd2 is what is left of large parts that cancel. In our repeats of gradients over 0.3 × 10²¹ V/m² that passed our other checks, our DFT code's and VASP's sizes differed by over a quarter at 3 of 36 sites of Pd.", "The gradient at Au1 and Au2 is less sure than the known error says. Those of linear gold(I) were 11 to 38% too small, and those of square-planar gold(III) up to 1.9 mm/s off, most of all where the measured one is near zero.", "At Zr, Pd1 and Pd2, a coarser mesh of k-points may change the gradient by up to a quarter, or by 0.04 × 10²¹ V/m² where it is small."]}, "run_times": {"this_property": ["Our DFT code, r²SCAN single point with electric field gradients (9 atoms, 2,560 k-points): 83 s on 16 vCPUs (Intel Xeon).", "Our DFT code, r²SCAN single point with electric field gradients on a coarser k-mesh as a check (9 atoms, 1,512 k-points): 49 s on 16 vCPUs (Intel Xeon).", "Our DFT code, r²SCAN single point (9 atoms, 675 k-points): 18 s on 16 vCPUs (AMD EPYC).", "Together these used 40 vCPU-minutes."]}}